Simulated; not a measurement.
{"formula": "NiTi2O2(PO4)2", "space_group": "P2_1/c", "property": "phonon spectrum", "method": {"name": "harmonic phonons by finite displacements in r²SCAN+U", "program": "The DFT code for the forces and phonopy 4.13 for the interpolation, with our own scripts for the force constants and sums", "known_error": "In our tests of r²SCAN on magnetic insulators, mostly with a U, the highest optical frequency at Γ, without any longitudinal shift, was typically 1% from the measured one and at worst 35% (17 crystals), and the entropy, which lacks the spins' part, up to 22% too low (4)."}, "notes": ["The force constants are from frozen waves at 8 distinct wavevectors, on a superlattice that is at least 14 Å across.", "The LO–TO splitting is from Born charges and ε∞ found by perturbation theory with PBEsol+U, on the crystal as relaxed in PBEsol+U, with a U of 6.2 eV on Ni, so the longitudinal modes and the highest frequency are less sure than the rest.", "The optical frequencies at Γ are without the shift of the longitudinal modes.", "The sums over the modes are given whether or not the crystal survives to each temperature, and leave out anharmonicity, thermal expansion and the spins' part.", "An instability between the calculated wavevectors could be missed, as could a weak one to a uniform strain.", "The Debye temperature is that of a Debye spectrum with the same mean frequency, and can lie far from the usual one, which rests on the sound waves.", "The dispersion's lines are in the reciprocal axes of the conventional cell, and run from Γ up to the wave that doubles the primitive cell. A point with * is interpolated, which is least sure for the lowest branches, and can make a real mode imaginary. At ζ = 0 the longitudinal modes have their shift for that direction.", "Wavevectors q are in the reciprocal axes of the conventional cell.", "The remaining notes are on the crystal's structure and ground state.", "In our tests on oxides of divalent Mn or Ni, the gap in r²SCAN with a U was mostly too narrow, by up to 1.8 eV.", "r²SCAN+U can choose the wrong magnetic order, or give one to a crystal that really has none."], "caution": "The crystal's structure or ground state is in some doubt; see the notes after the results.", "values": {"has_imaginary_modes": false, "highest_frequency_cm-1": 1222, "optical_frequencies_at_gamma_cm-1": [110, 122, 131, 142, 149, 151, 153, 156, 166, 179, 182, 187, 195, 206, 210, 210, 225, 227, 232, 232, 234, 245, 249, 266, 273, 278, 285, 298, 298, 308, 317, 320, 327, 331, 337, 340, 344, 346, 361, 362, 372, 373, 381, 389, 390, 392, 400, 401, 408, 425, 439, 450, 469, 483, 491, 543, 571, 575, 579, 603, 615, 620, 623, 628, 629, 633, 637, 660, 671, 815, 819, 987, 992, 996, 998, 1006, 1008, 1031, 1042, 1046, 1049, 1051, 1073, 1074, 1128, 1131, 1147], "highest_longitudinal_frequency_at_gamma_cm-1": 1217, "frequencies_at_zone_boundary_cm-1": {"q = (1/2, 0, 0)": [75, 84, 114, 124, 127, 136, 144, 149, 157, 160, 163, 164, 177, 178, 188, 189, 200, 206, 208, 212, 220, 225, 235, 236, 247, 250, 266, 267, 276, 284, 296, 304, 307, 315, 326, 328, 331, 332, 335, 348, 353, 355, 364, 368, 372, 386, 393, 395, 396, 411, 414, 421, 422, 442, 470, 471, 479, 484, 556, 558, 579, 586, 616, 616, 618, 620, 627, 628, 636, 643, 668, 684, 817, 829, 988, 992, 994, 1003, 1013, 1024, 1030, 1038, 1053, 1054, 1057, 1059, 1113, 1116, 1148, 1222], "q = (0, 1/2, 0)": [90, 90, 98, 98, 122, 122, 136, 136, 152, 152, 170, 170, 178, 178, 186, 186, 194, 194, 213, 213, 230, 230, 240, 240, 258, 258, 265, 265, 276, 276, 283, 283, 317, 317, 323, 323, 329, 329, 346, 346, 360, 360, 374, 374, 383, 383, 390, 390, 397, 397, 411, 411, 438, 438, 481, 481, 496, 496, 558, 558, 576, 576, 609, 609, 619, 619, 630, 630, 646, 646, 665, 665, 819, 819, 993, 993, 996, 996, 1022, 1022, 1041, 1041, 1045, 1045, 1072, 1072, 1126, 1126, 1159, 1159], "q = (1/2, 1/2, 0)": [90, 90, 103, 103, 117, 117, 134, 134, 150, 150, 154, 154, 168, 168, 198, 198, 200, 200, 220, 220, 243, 243, 248, 248, 256, 256, 263, 263, 281, 281, 292, 292, 311, 311, 316, 316, 334, 334, 339, 339, 350, 350, 363, 363, 377, 377, 381, 381, 405, 405, 424, 424, 440, 440, 480, 480, 485, 485, 555, 555, 575, 575, 608, 608, 623, 623, 629, 629, 646, 646, 673, 673, 825, 825, 996, 996, 1000, 1000, 1022, 1022, 1036, 1036, 1040, 1040, 1064, 1064, 1089, 1089, 1197, 1197], "q = (1/2, 0, 1/2)": [91, 91, 117, 117, 131, 131, 138, 138, 146, 146, 164, 164, 183, 183, 197, 197, 205, 205, 217, 217, 225, 225, 233, 233, 242, 242, 262, 262, 291, 291, 302, 302, 315, 315, 331, 331, 337, 337, 343, 343, 351, 351, 354, 354, 376, 376, 389, 389, 409, 409, 415, 415, 429, 429, 466, 466, 488, 488, 558, 558, 579, 579, 602, 602, 612, 612, 634, 634, 646, 646, 755, 755, 810, 810, 991, 991, 1003, 1003, 1007, 1007, 1046, 1046, 1049, 1049, 1066, 1066, 1119, 1119, 1163, 1163], "q = (0, 1/2, 1/2)": [92, 92, 106, 106, 123, 123, 138, 138, 141, 141, 161, 161, 187, 187, 191, 191, 204, 204, 213, 213, 234, 234, 240, 240, 253, 253, 264, 264, 288, 288, 294, 294, 316, 316, 316, 316, 328, 328, 348, 348, 355, 355, 368, 368, 376, 376, 391, 391, 401, 401, 414, 414, 417, 417, 469, 469, 485, 485, 556, 556, 586, 586, 616, 616, 624, 624, 636, 636, 638, 638, 765, 765, 778, 778, 994, 994, 996, 996, 1027, 1027, 1028, 1028, 1049, 1049, 1058, 1058, 1100, 1100, 1181, 1181], "q = (0, 0, 1/2)": [96, 96, 112, 112, 136, 136, 145, 145, 151, 151, 176, 176, 190, 190, 193, 193, 198, 198, 206, 206, 220, 220, 235, 235, 239, 239, 266, 266, 278, 278, 297, 297, 304, 304, 319, 319, 344, 344, 345, 345, 360, 360, 362, 362, 378, 378, 394, 394, 403, 403, 413, 413, 433, 433, 468, 468, 491, 491, 556, 556, 574, 574, 611, 611, 618, 618, 633, 633, 640, 640, 765, 765, 784, 784, 993, 993, 1004, 1004, 1014, 1014, 1040, 1040, 1050, 1050, 1063, 1063, 1133, 1133, 1148, 1148], "q = (1/2, 1/2, 1/2)": [109, 109, 127, 127, 136, 136, 145, 145, 164, 164, 173, 173, 179, 179, 191, 191, 194, 194, 195, 195, 217, 217, 230, 230, 252, 252, 264, 264, 288, 288, 302, 302, 314, 314, 316, 316, 329, 329, 344, 344, 355, 355, 372, 372, 372, 372, 384, 384, 406, 406, 414, 414, 424, 424, 476, 476, 482, 482, 564, 564, 577, 577, 609, 609, 628, 628, 631, 631, 637, 637, 766, 766, 787, 787, 990, 990, 992, 992, 1026, 1026, 1033, 1033, 1051, 1051, 1062, 1062, 1137, 1137, 1151, 1151]}, "dispersion_cm-1": {"(ζ, 0, 0)": {"ζ = 0": [0, 0, 0, 110, 122, 131, 142, 149, 151, 153, 156, 166, 179, 182, 187, 196, 206, 210, 210, 225, 227, 232, 233, 234, 245, 249, 266, 273, 278, 285, 298, 298, 308, 317, 320, 327, 331, 340, 342, 344, 346, 361, 372, 373, 381, 389, 390, 390, 400, 401, 408, 425, 439, 450, 469, 474, 483, 510, 543, 571, 575, 579, 603, 615, 620, 623, 628, 630, 633, 637, 671, 679, 815, 819, 987, 995, 996, 998, 1006, 1008, 1042, 1045, 1046, 1051, 1073, 1074, 1123, 1128, 1131, 1217], "ζ = 1/4*": [47, 59, 101, 110, 127, 132, 148, 148, 157, 157, 159, 169, 175, 178, 185, 190, 203, 208, 220, 221, 224, 225, 232, 235, 236, 245, 263, 277, 278, 287, 295, 300, 307, 317, 322, 324, 334, 338, 339, 340, 346, 359, 364, 374, 378, 381, 391, 396, 401, 403, 413, 419, 429, 459, 471, 472, 483, 490, 554, 563, 575, 585, 606, 617, 619, 626, 627, 629, 632, 639, 668, 683, 816, 824, 987, 993, 993, 1004, 1010, 1011, 1041, 1044, 1045, 1048, 1065, 1065, 1119, 1126, 1138, 1219], "ζ = 1/2": [75, 84, 114, 124, 127, 136, 144, 149, 157, 160, 163, 164, 177, 178, 188, 189, 200, 206, 208, 212, 220, 225, 235, 236, 247, 250, 266, 267, 276, 284, 296, 304, 307, 315, 326, 328, 331, 332, 335, 348, 353, 355, 364, 368, 372, 386, 393, 395, 396, 411, 414, 421, 422, 442, 470, 471, 479, 484, 556, 558, 579, 586, 616, 616, 618, 620, 627, 628, 636, 643, 668, 684, 817, 829, 988, 992, 994, 1003, 1013, 1024, 1030, 1038, 1053, 1054, 1057, 1059, 1113, 1116, 1148, 1222]}, "(0, ζ, 0)": {"ζ = 0": [0, 0, 0, 110, 122, 131, 143, 149, 151, 153, 156, 166, 179, 182, 187, 195, 206, 210, 210, 225, 227, 232, 233, 234, 245, 255, 266, 273, 278, 285, 298, 298, 308, 317, 325, 327, 331, 337, 343, 344, 346, 361, 362, 372, 374, 381, 390, 392, 399, 400, 401, 425, 432, 450, 462, 483, 491, 506, 559, 571, 575, 579, 603, 615, 621, 623, 628, 629, 635, 637, 660, 671, 819, 819, 987, 992, 996, 999, 1008, 1031, 1042, 1042, 1049, 1051, 1073, 1074, 1126, 1128, 1147, 1164], "ζ = 1/4*": [51, 52, 71, 117, 123, 128, 138, 139, 147, 156, 161, 163, 168, 184, 193, 196, 198, 212, 213, 222, 223, 227, 233, 240, 251, 257, 260, 275, 277, 281, 285, 295, 310, 317, 320, 323, 330, 340, 342, 345, 359, 363, 365, 371, 376, 381, 387, 394, 397, 399, 404, 426, 429, 445, 471, 484, 490, 504, 558, 564, 576, 578, 607, 609, 620, 622, 629, 630, 640, 642, 661, 669, 818, 819, 990, 992, 996, 997, 1012, 1034, 1037, 1042, 1047, 1050, 1072, 1073, 1126, 1127, 1152, 1163], "ζ = 1/2": [90, 90, 98, 98, 122, 122, 136, 136, 152, 152, 170, 170, 178, 178, 186, 186, 194, 194, 213, 213, 230, 230, 240, 240, 258, 258, 265, 265, 276, 276, 283, 283, 317, 317, 323, 323, 329, 329, 346, 346, 360, 360, 374, 374, 383, 383, 390, 390, 397, 397, 411, 411, 438, 438, 481, 481, 496, 496, 558, 558, 576, 576, 609, 609, 619, 619, 630, 630, 646, 646, 665, 665, 819, 819, 993, 993, 996, 996, 1022, 1022, 1041, 1041, 1045, 1045, 1072, 1072, 1126, 1126, 1159, 1159]}, "(0, 0, ζ)": {"ζ = 0": [0, 0, 0, 110, 122, 131, 142, 149, 151, 153, 156, 166, 179, 182, 187, 198, 206, 210, 210, 227, 232, 232, 234, 238, 245, 249, 267, 273, 278, 285, 298, 302, 308, 317, 320, 331, 333, 339, 340, 344, 346, 361, 372, 373, 381, 389, 390, 391, 400, 401, 408, 408, 425, 439, 450, 469, 483, 507, 543, 575, 576, 579, 606, 615, 620, 623, 628, 629, 633, 637, 671, 747, 815, 819, 987, 996, 998, 1006, 1008, 1023, 1038, 1042, 1046, 1051, 1073, 1074, 1128, 1131, 1135, 1149], "ζ = 1/4*": [51, 61, 91, 107, 130, 132, 145, 147, 156, 159, 163, 166, 175, 178, 187, 189, 205, 211, 214, 220, 227, 228, 235, 236, 245, 246, 263, 272, 273, 288, 290, 302, 305, 311, 323, 326, 328, 342, 343, 345, 349, 365, 367, 369, 378, 384, 391, 399, 400, 402, 409, 420, 421, 438, 458, 472, 481, 502, 548, 567, 573, 579, 609, 616, 618, 620, 625, 635, 635, 640, 703, 758, 806, 808, 990, 995, 1003, 1004, 1007, 1024, 1038, 1043, 1045, 1049, 1066, 1070, 1130, 1135, 1140, 1149], "ζ = 1/2": [96, 96, 112, 112, 136, 136, 145, 145, 151, 151, 176, 176, 190, 190, 193, 193, 198, 198, 206, 206, 220, 220, 235, 235, 239, 239, 266, 266, 278, 278, 297, 297, 304, 304, 319, 319, 344, 344, 345, 345, 360, 360, 362, 362, 378, 378, 394, 394, 403, 403, 413, 413, 433, 433, 468, 468, 491, 491, 556, 556, 574, 574, 611, 611, 618, 618, 633, 633, 640, 640, 765, 765, 784, 784, 993, 993, 1004, 1004, 1014, 1014, 1040, 1040, 1050, 1050, 1063, 1063, 1133, 1133, 1148, 1148]}}, "density_of_states": {"bin_width_cm-1": 100, "percent_of_modes": [2, 16, 16, 19, 11, 5, 10, 2, 2, 4, 10, 4, 0]}, "mean_frequency_cm-1": 483, "mean_frequency_by_element_cm-1": {"Ni": 222, "Ti": 340, "P": 650, "O": 505}, "debye_temperature_of_the_mean_frequency_K": 927, "widest_gap_cm-1": 158, "branch_groups": [{"branches": 58, "range_cm-1": [0, 523], "kinetic_energy_percent": {"O": 65, "Ti": 18, "Ni": 10}}, {"branches": 4, "range_cm-1": [543, 587], "kinetic_energy_percent": {"O": 67, "P": 29}}, {"branches": 8, "range_cm-1": [599, 646], "kinetic_energy_percent": {"O": 63, "P": 28}}, {"branches": 4, "range_cm-1": [660, 829], "kinetic_energy_percent": {"O": 78, "Ti": 18}}, {"branches": 12, "range_cm-1": [987, 1074], "kinetic_energy_percent": {"O": 73, "P": 26}}, {"branches": 4, "range_cm-1": [1089, 1222], "kinetic_energy_percent": {"O": 68, "P": 31}}], "zero_point_energy_meV_per_atom": 89.8, "vibrational_free_energy_meV_per_atom": {"50 K": 90, "100 K": 89, "200 K": 83, "298 K": 70, "600 K": 0, "1000 K": -144}, "vibrational_entropy_J_per_K_mol_atoms": {"50 K": 0.6, "100 K": 3.0, "200 K": 9.3, "298 K": 15.1, "600 K": 28.6, "1000 K": 40.3}, "isochoric_heat_capacity_J_per_K_mol_atoms": {"50 K": 1.6, "100 K": 5.9, "200 K": 12.5, "298 K": 16.5, "600 K": 21.7, "1000 K": 23.6}, "isochoric_specific_heat_at_298_K_J_per_g_K": 0.656, "mean_on_site_force_constant_N_per_m": {"Ni": 205, "Ti": 426, "P": 994, "O": 333}, "rms_displacement_along_one_axis_at_298_K_Å": {"Ni": 0.07, "Ti": 0.063, "P": 0.061, "O": 0.086}, "rms_displacement_along_one_axis_at_0_K_Å": {"Ni": 0.04, "Ti": 0.038, "P": 0.038, "O": 0.057}, "rms_displacement_by_axis_at_298_K_Å": {"Ni": {"a": 0.074, "b": 0.067, "c": 0.073}, "Ti": {"a": 0.062, "b": 0.065, "c": 0.062}, "P": {"a": 0.06, "b": 0.059, "c": 0.066}, "O": {"a": 0.089, "b": 0.083, "c": 0.089}}}, "structure": {"cell": {"a": 7.354, "b": 7.355, "c": 7.299, "beta": 119.21}, "sites": [["Ni", "2a", 0, 0, 0], ["Ti", "4e", 0.2641, 0.2229, 0.79], ["P", "4e", 0.246, 0.6252, 0.9947], ["O", "4e", 0.0589, 0.7456, 0.408], ["O", "4e", 0.2196, 0.0014, 0.3147], ["O", "4e", 0.2285, 0.1605, 0.0015], ["O", "4e", 0.2565, 0.511, 0.1751], ["O", "4e", 0.4433, 0.739, 0.0737]], "relaxed_in": "r²SCAN+U (U = 2.4 eV on Ni and 1.4 eV on Ti)", "starting_structure": "a calculated one from the Materials Project"}, "ground_state": {"method": "r²SCAN+U", "program": "dft", "energy_above_hull_meV_per_atom": 0, "magnetic_order": "ferromagnetic", "kind_of_order_is_decided_in_this_method": false}, "notes_on_the_results": {"notes": ["The zone's boundary is listed only where a wave doubles the cell. The softest mode there has 40% of its kinetic energy on O, 25% on Ti, 22% on Ni and 13% on P, and moves the atoms mostly along c.", "The forces are those of its calculated ferromagnetic order at 0 K.", "The remaining notes are on the crystal's structure and ground state.", "The magnetic order is undecided, since the lowest states are too close to rank with confidence."]}, "run_times": {"this_property": ["r²SCAN+U single point, 215 runs (spin-polarised): from 28 s (30 atoms, 48 k-points) to 4.9 min (60 atoms, 24 k-points) on 16 vCPUs, summing to 5.1 h.", "PBEsol+U single point (30 atoms, 36 k-points, spin-polarised): 40 s on 4 vCPUs (AMD EPYC).", "PBEsol+U single point (30 atoms, 5×5×5 k-mesh, spin-polarised): 22 s on 16 vCPUs (AMD EPYC).", "PBEsol+U relaxation (30 atoms, 36 k-points, spin-polarised, 7 steps): 19 s on 16 vCPUs (AMD EPYC).", "PBEsol+U single point with band energies, 3 runs (30 atoms, 5×5×5 k-mesh, spin-polarised): from 23 s (bands at 8 k-points) to 46 s (bands at 76 k-points) on 16 vCPUs (AMD EPYC), summing to 95 s.", "PBEsol+U DFPT permittivity and Born charges with their ground state (30 atoms, 36 k-points, 4×4×4 k-mesh for the field's response in a reduced basis, spin-polarised): 4.7 min on 16 vCPUs (AMD EPYC).", "phonopy, phonon spectrum and thermal properties from given force constants (30 atoms): 29 s on 4 vCPUs (Intel Xeon).", "phonopy, phonon density of states from given force constants (30 atoms): 9 s on 4 vCPUs (Intel Xeon).", "phonopy, phonon dispersion from given force constants (30 atoms): 2 s on 4 vCPUs (Intel Xeon).", "Together these used 84 vCPU-hours."]}}